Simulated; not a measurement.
{"formula": "In2GaAlTe4", "space_group": "C2", "property": "second-order optical susceptibility", "method": {"name": "r²SCAN perturbation theory to third order, for the electrons at low frequency with the ions held, on the structure from r²SCAN+rVV10", "program": "The DFT code, with our own scripts for the figures over directions", "known_error": "The error of these figures isn't known, since our tests against measurement counted no such run."}, "notes": ["The response has local fields but no excitons, and keeps r²SCAN's own gap, which is about 0.6 eV on its k-mesh, though a mesh can miss the band edges.", "The values leave out spin–orbit coupling.", "The remaining notes are on the crystal's structure and ground state.", "Without spin–orbit coupling, a narrow gap in r²SCAN+rVV10 of a compound of Sb, Te, Hg or Tl can be too wide as well as too narrow."], "caution": "Some of these results are doubtful; see the notes after them.", "values": {"powder_d_pm_per_V": null, "largest_d_with_pump_and_harmonic_polarised_alike_pm_per_V": null}, "structure": {"cell": {"a": 8.89, "b": 10.439, "c": 7.126, "beta": 128.2}, "sites": [["In", "2a", 0, 0, 0], ["In", "2b", 0, 0.2508, 0.5], ["Ga", "2a", 0, 0.4194, 0], ["Al", "2b", 0, 0.6703, 0.5], ["Te", "4c", 0.2071, 0.5295, 0.429], ["Te", "4c", 0.2175, 0.7795, 0.9253]], "relaxed_in": "r²SCAN+rVV10", "starting_structure": "a calculated one from the Alexandria database"}, "ground_state": {"method": "r²SCAN+rVV10", "program": "dft", "energy_above_hull_meV_per_atom": 118, "magnetic_order": "none"}, "notes_on_the_results": {"notes": ["This run failed a check, so its figures are only in these notes, as calculated, and aren't given as values. In r²SCAN+rVV10 the least direct gap is only 0.64 eV, under our limit of 0.7 eV, below which a response of third order depends strongly on the gap, and may not be converged.", "d = χ⁽²⁾/2 in pm/V, with x along a, y along b and z normal to both: d₂₂ = +189, d₁₆ = +99.9, d₂₃ = +92.5, d₁₄ = +63.7, and symmetry gives the rest.", "Kurtz and Perry's root mean square over orientations, as for a powder, is 151 pm/V. With the pump and its harmonic polarised alike, d reaches 237 pm/V, at θ = 63° from z and φ = 57° from x.", "The electrons' refractive index at low frequency is 3.347 for light polarised along a; 3.546 along b; 4.587 at θ = 1° from z and φ = 0° from x (x lies along a, and z is normal to a and b). Miller's ratio, the powder's d over the cube of the mean susceptibility of 13.9, is 0.056 pm/V. The run bounds its own numerical error at 0.66 pm/V in an entry of d.", "The remaining notes are on the crystal's structure and ground state.", "In a separate calculation of its elastic constants at 0 K, a strain lowered the structure's energy, so it came out mechanically unstable. These values are for it undistorted."]}, "run_times": {"this_property": ["r²SCAN DFPT Raman tensors and χ⁽²⁾ with their ground state (8 atoms, 4×4×4 k-mesh, 448-point k-mesh for the density and further k-points of its own for the field's response): 23 min on 16 vCPUs (Intel Xeon)."]}}